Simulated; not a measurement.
{"formula": "Nd2(CN2)S2", "space_group": "C2/m", "property": "effective masses", "method": {"name": "r²SCAN without spin–orbit coupling or phonons, as the bare bands' conductivity masses, averaged over each edge's carriers at 300 K", "program": "Our DFT code and BoltzTraP2 26.3.1", "known_error": "We have no test with 4f electrons in the core, and in our tests against HSE06 with spin–orbit coupling, r²SCAN's mean masses were 8% off for the electrons of 12 semiconductors and 13% off for the holes of nine, which were mostly too light."}, "notes": ["A carrier's mass is the harmonic mean over directions.", "The distance to the next band is the least at one k-point, among the states within 0.1 eV of the edge.", "Real 4f levels, which are left out, can lie within the gap, and then take the place of a band edge.", "Coordinates of k are in the reciprocal axes of the conventional cell.", "The remaining notes are on the crystal's structure and ground state.", "Nd is calculated as trivalent, with its 4f electrons held in the core, so their moment and levels are left out. Its PAW file is pslibrary's, regenerated with an added f projector that was set by agreement with VASP.", "The gap in r²SCAN is usually too narrow, but the 4f levels that are left out, above all Pr's and Tb's, can really lie inside a wide gap, and make the real one narrower still."], "structure": {"cell": {"a": 9.297, "b": 4.178, "c": 6.993, "beta": 98.47}, "sites": [["Nd", "4i", 0.3189, 0, 0.2531], ["C", "2a", 0, 0, 0], ["N", "4i", 0.1195, 0, 0.9452], ["S", "4i", 0.3719, 0, 0.6615]], "relaxed_in": "r²SCAN", "starting_structure": "a calculated one from the Alexandria database"}, "values": {"electron_mass_mₑ": 1.1, "electron_masses_by_direction_mₑ": {"at 7° from a": 0.85, "along b": 1.2, "at 7° from the normal to the ab plane": 1.5}, "electron_density_of_states_mass_mₑ": 3.2, "effective_density_of_conduction_states_at_300_K_per_cm3": 1.4e+20, "conduction_bottom_at": "near k = (0.75, 0.23, 0.27)", "distance_to_the_next_conduction_band_eV": 0.61, "hole_mass_mₑ": 1.5, "hole_masses_by_direction_mₑ": {"at 7° from a": 1.2, "along b": 1.8, "at 7° from the normal to the ab plane": 1.9}, "hole_density_of_states_mass_mₑ": 4.9, "effective_density_of_valence_states_at_300_K_per_cm3": 2.7e+20, "valence_top_at": "zone-boundary point k = (1, 0, 0)", "distance_to_the_next_valence_band_eV": 0.11}, "ground_state": {"method": "r²SCAN", "program": "our DFT code", "energy_above_hull_meV_per_atom": 0, "magnetic_order_without_4f_moments": "none"}, "run_times": {"this_property": ["Our DFT code, r²SCAN single point with band energies, 2 runs (7 atoms, 72 k-points): 8 s (bands at 2 k-points) and 11 s (bands at 113 k-points) on 4 vCPUs (Intel Xeon).", "Our DFT code, r²SCAN single point with band energies, 4 runs (7 atoms, 72 k-points): from 5 s (bands at 290 k-points) to 19 s (bands at 320 k-points) on 16 vCPUs (Intel Xeon), summing to 40 s.", "BoltzTraP2, band interpolation and Boltzmann transport (7 atoms, 5 bands, 618 irreducible k-points): 8 s on 4 vCPUs (Intel Xeon).", "Together these used 12 vCPU-minutes."]}}